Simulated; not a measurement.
{"formula": "Li4Sm3HoSe8", "space_group": "R-3m", "property": "band gap", "method": {"name": "HSE06, without phonons or spin–orbit coupling", "program": "our DFT code", "known_error": "In our tests on six semiconductors with 4f electrons in the core, HSE06's gap was narrower than the measured one, mostly an edge of absorption, by 0.35 eV on average and by up to 0.6."}, "notes": ["Whether the gap is direct is left open, since the calculated cell is nearly 4 copies of a smaller one, whose bands it folds together.", "Real 4f levels can lie within the gap, and absorb light below it.", "The remaining notes are on the crystal's structure and ground state.", "Sm and Ho are calculated as trivalent, with their 4f electrons held in the core, so those moments and levels are left out. Their PAW files are pslibrary's, regenerated with an added f projector that was set by agreement with VASP.", "Sm's empty 4f level may really lie below the conduction band, and narrow the gap."], "values": {"band_gap_eV": 2.2, "gap_type": null, "least_direct_gap_eV": null}, "structure": {"cell": {"a": 8.233, "c": 19.527}, "sites": [["Li", "3a", 0, 0, 0], ["Li", "9e", 0.5, 0, 0], ["Sm", "9d", 0.5, 0, 0.5], ["Ho", "3b", 0, 0, 0.5], ["Se", "6c", 0, 0, 0.2521], ["Se", "18h", 0.1638, 0.8362, 0.5845]], "relaxed_in": "r²SCAN", "starting_structure": "a calculated one from the Alexandria database"}, "ground_state": {"method": "r²SCAN", "program": "our DFT code", "energy_above_hull_meV_per_atom": 2, "band_gap_eV": 1.81, "magnetic_order_without_4f_moments": "none"}, "run_times": {"this_property": ["Our DFT code, HSE06 single point with band energies (16 atoms, 3×3×3 k-mesh, bands at 2 k-points): 2.2 min on 16 vCPUs (Intel Xeon)."]}}